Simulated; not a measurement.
{"formula": "Ni2TiAl", "space_group": "Fm-3m", "property": "relaxed structure and ground state", "method": {"name": "RPBE", "program": "dft", "in_general": "The crystal is relaxed with density functional theory in a plane-wave PAW code, using RPBE, a GGA functional, with spin. DFT starts from a learned potential's guess (PET-MAD or PET-OMat) where that lies near the starting structure, and from the starting structure too where the guess goes far. A few collinear magnetic orders are tried wherever a moment survives, and the relaxation keeps the starting symmetry unless such an order lowers it. All this is at 0 K, for perfectly ordered crystals, without zero-point energy, spin–orbit coupling, a Hubbard U or long-range dispersion forces."}, "structure": {"cell": {"a": 5.947}, "sites": [["Ni", "8c", 0.25, 0.25, 0.25], ["Ti", "4a", 0, 0, 0], ["Al", "4b", 0.5, 0.5, 0.5]], "relaxed_in": "RPBE", "starting_structure": "a calculated one from the Materials Project", "before_relaxation": {"space_group": "Fm-3m", "cell": {"a": 5.845}, "sites": [["Ni", "8c", 0.25, 0.25, 0.25], ["Ti", "4a", 0, 0, 0], ["Al", "4b", 0.5, 0.5, 0.5]]}}, "values": {"volume_Å3_per_atom": 13.15, "density_g_per_cm3": 6.07, "formation_energy_eV_per_atom": -0.609, "band_gap_eV": 0.0, "magnetic_order": "none"}, "notes_on_the_results": {"notes": ["Relaxed Ni₂TiAl: space group Fm-3m, 4 atoms in the primitive cell, 13.15 Å³ per atom, 6.07 g/cm³", "Neighbours: Ni has 4 Ti at 2.58 Å, 4 Al at 2.58 Å and 6 Ni at 2.97 Å. Ti has 8 Ni at 2.58 Å and 6 Al at 2.97 Å. Al has 8 Ni at 2.58 Å and 6 Ti at 2.97 Å.", "Formation energy: −0.609 eV per atom, from ferromagnetic fcc Ni (space group Fm-3m), hcp Ti (space group P6_3/mmc) and fcc Al (space group Fm-3m).", "Magnetism: no moments. No lower state came from starting with parallel or opposed spins.", "Band gap (RPBE): none, so it is a metal. The density of states at the Fermi level, averaged over about 0.1 eV, is 0.92 per eV per atom."]}, "run_times": {"this_calculation": ["RPBE single point, 16 runs: from 3 s (4 atoms, 9×9×9 k-mesh, light settings) to 14 s (8 atoms, 432 k-points, spin-polarised, light settings) on 4 vCPUs, summing to 2.1 min.", "RPBE relaxation, 2 runs (4 atoms): 8 s (9×9×9 k-mesh, 6 steps) and 12 s (16×16×16 k-mesh, 4 steps) on 4 vCPUs (Intel Xeon).", "RPBE single point with band energies (4 atoms, 1,024 k-points, bands at 145 k-points): 7 s on 4 vCPUs (Intel Xeon).", "Together these used 10 vCPU-minutes."]}}